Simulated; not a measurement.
{"formula": "Sr2GaTaO6", "space_group": "I4/m", "property": "point defect", "of": {"defect": "N on O's site", "site": ["O", "4e", 0, 0, 0.2503]}, "method": {"name": "r²SCAN supercell at one k-point, searched from several starting structures in PBEsol, relaxed in VASP, given its energies by single points in our DFT code, corrected for its size, and set against HSE06's band edges", "program": "VASP 6.6.1 for the supercells' structures, with our DFT code for their energies, our DFT code for the band edges and the permittivity, and pydefect 0.10.1 for the correction", "known_error": "Twenty-four acceptors' levels were 0.26 eV from measured ones on average, and mostly too deep; formation energies were 0.5 eV off for Schottky and Frenkel pairs, nearly all in halides, and a like calculation of neutral oxygen vacancies was 0.8 eV off. All those tests but the oxygen vacancies' had VASP's energies for the supercells, and not our DFT code's. The cells weren't relaxed again in our DFT code, which would usually change the energies only slightly. A capture's relaxation and emission peak are more sensitive to that."}, "notes": ["Each charge's spin was chosen at a k-point that splits degenerate levels, and in PBEsol unless another came close there, so a higher one may be the true one. Only the nearest neighbours are listed, so longer bonds may be left out. In such a compound of Ta, HSE06's gap may be too wide as well as too narrow, and the levels' depths err with it. The edges' error also passes into the formation energies of charged states, and of those with a shallow or localised carrier.", "The remaining notes are on the crystal's structure and ground state.", "In a wide-gap oxide of Ti, V, Nb, Ta, Mo or W, the gap in r²SCAN is typically 0 to 15% below the measured edge of absorption, by our tests.", "With spin–orbit coupling a gap in r²SCAN is usually too narrow, so it needn't be nearer the real one than the gap without."], "values": {"host_band_gap_eV": 5.66, "stable_charges": null, "transition_levels": [{"charges": "+3/+2", "above_valence_band_eV": null, "below_conduction_band_eV": null}, {"charges": "+2/0", "above_valence_band_eV": null, "below_conduction_band_eV": null}, {"charges": "0/-1", "above_valence_band_eV": null, "below_conduction_band_eV": null}], "formation_energy_with_fermi_level_at_valence_band_top_eV": {"+3": null, "+2": -0.44, "+1": null, "0": 2.56, "-1": 4.36}, "formation_energy_with_fermi_level_in_mid_gap_eV": 1.53, "growth_for_these_energies": {"favours_the_defect": "most", "chemical_potentials_from_elements_at_0_K_eV": {"N": -1.03, "O": -3.77}, "in_equilibrium_with": ["N₂ gas at 1000 K and 1 bar", "solid GaN from the Materials Project", "solid Sr₄Ta₂O₉ from Alexandria"]}, "unpaired_electrons": {"+3": null, "+2": 1, "0": 1, "-1": 0}, "capture_of_a_carrier": {"charge_before": 0, "captures": "electron", "zero_phonon_line_eV": 3.86, "relaxation_energy_eV": 1.34, "mean_phonon_energy_meV": 53, "huang_rhys_factor": null, "classical_barrier_to_nonradiative_capture_eV": null, "emission_peak_if_radiative_eV": 2.52, "emission_width_at_300_K_eV": 0.72}}, "structure": {"cell": {"a": 5.561, "c": 7.927}, "sites": [["Sr", "4d", 0, 0.5, 0.25], ["Ga", "2a", 0, 0, 0], ["Ta", "2b", 0, 0, 0.5], ["O", "4e", 0, 0, 0.2503], ["O", "8h", 0.2222, 0.2777, 0]], "relaxed_in": "r²SCAN", "starting_structure": "a measured one from the Crystallography Open Database"}, "ground_state": {"method": "r²SCAN", "program": "our DFT code", "energy_above_hull_meV_per_atom": 0, "magnetic_order": "none"}, "notes_on_the_results": {"notes": ["Charges from +3 to −1 were calculated, in a supercell of 60 atoms whose images lie 9.6 Å apart. There, at one mean-value k-point, away from Γ, VASP relaxed 19 defect structures with PBEsol, and then, with r²SCAN, the best at each charge that the defect held. A relaxation stops, often at its first step in the second functional, once it is predicted to gain under 4 meV more in the first or 8 meV in the second, and that gain is counted. One that runs out of steps may have up to 50 meV left. The size correction (after Kumagai and Oba) uses a static permittivity of 25 to 27 by axis. Of two sites it is on the one that is lowest at a charge of −1, by 0.08 eV in PBEsol. Its other charges were started only there, and on another site its levels may differ.", "Aligned by the mean electrostatic potential, HSE06's valence-band top lies 0.76 eV below r²SCAN's, and its conduction-band bottom 0.32 eV above r²SCAN's, whose gap is 4.59 eV with the supercell's settings. These values leave out spin–orbit coupling, which narrows the ground state's gap by 0.11 eV. Unless it is said below, a deep level stays put while those edges move, so its depth changes by that edge's shift.", "The formation energies and levels are from single points in our DFT code with r²SCAN, at the same k-point, on the structures that VASP relaxed: the perfect cell's and the defect's at charges of +3, +2, +1, 0 and −1. The elements' energies are our DFT code's too, as the chemical potentials are. The structures, the spins, the orbitals that decide which states count and the relaxation that follows a capture are VASP's. So are r²SCAN's own gap and band edges above, and the energy by which the perfect crystal traps a carrier, which therefore compares only roughly with the energies here.", "A charge between +2 and 0 may be stable too.", "At a charge of −1, it has 1 Ta at 1.89 Å, 1 Ga at 1.94 Å and 4 Sr at 2.74 to 2.78 Å, where O had 1 Ga at 1.98 Å, 1 Ta at 1.98 Å and 4 Sr at 2.78 Å. At a charge of 0, with one unpaired electron and 66% of the atoms' spin on one N, it has 1 Ga at 1.97 Å, 1 Ta at 2.04 Å and 4 Sr at 2.77 to 2.87 Å, where O had 1 Ga at 1.98 Å, 1 Ta at 1.98 Å and 4 Sr at 2.78 Å. At a charge of +2, with one unpaired electron and 61% of the atoms' spin on one N, it has 1 O at 1.39 Å, 1 Ga at 2.04 Å, 1 Ta at 2.17 Å and 2 Sr at 2.77 to 2.88 Å, where O had 1 Ga at 1.98 Å, 1 Ta at 1.98 Å and 4 Sr at 2.78 Å (of which 2 Sr are now 3.02 Å away), and one O atom has moved 1.6 Å towards the defect's site. At a charge of +3, with two unpaired electrons and 76% of the atoms' spin on one N and one O, it has 1 O at 1.30 Å, 1 Ga at 2.14 Å and 2 Sr at 2.80 to 2.95 Å, where O had 1 Ga at 1.98 Å, 1 Ta at 1.98 Å and 4 Sr at 2.78 Å (of which 2 Sr are now 3.01 to 3.06 Å away and 1 Ta is now 2.28 Å away), and one O atom has moved 1.7 Å towards the defect's site.", "At a charge of 0 the defect can capture an electron from the conduction-band bottom, which frees 3.86 eV. The atoms then move, by 3.0 amu^½ Å in mass-weighted distance, and give 1.34 eV to phonons, so the emission peaks at 2.52 eV. Of that relaxation, 0.41 eV is the correction for the cell's size, mostly for the ions' polarisation beyond it. The motion and its forces are only those within the cell. By the forces that set off that motion, the phonons' mean energy is 53 meV. That makes the band 0.63 eV wide at half its height in the cold, and 0.72 eV at 300 K. The classical barrier to capture and the Huang–Rhys factor are too sensitive to the small forces that were left on the initial structure to be given. Any error in HSE06's gap passes into these energies. Stiff modes rule the phonons' mean energy, so a Huang–Rhys factor made from it would be a lower bound. The electron is taken from its band's edge, though by this method it first traps itself in this crystal, by 0.56 eV, which would lower the zero-phonon line by as much. In our tests in GaN, this method's emission peaks were 0.15 to 0.9 eV too low.", "N₂ and O₂ are taken as no richer than at 1000 K and 1 bar, and all else is at 0 K. With the Fermi level near enough to the valence-band top, or less than 1.30 eV below the conduction-band bottom, its energy is below zero, so it would form until it had pushed the Fermi level back.", "With two or more holes, this defect may have a lower structure than the search found, since the atoms around it can then bond or move in more ways than were tried. So the values that this is likeliest to change aren't given, and the others are for the structures that were found."]}, "run_times": {"this_property": ["Our DFT code, HSE06 single point with band energies (10 atoms, 4×4×4 k-mesh, bands at 3 k-points): 24 s on 16 vCPUs (AMD EPYC).", "Our DFT code, r²SCAN single point with band energies (10 atoms, 6×6×6 k-mesh, bands at 4 k-points): 11 s on 4 vCPUs (AMD EPYC).", "Our DFT code, r²SCAN DFPT Γ-point phonons, permittivity and Born charges with their ground state (10 atoms, 4×4×4 k-mesh, further k-points of its own for the field's response): 21 s on 16 vCPUs (Intel Xeon).", "pydefect, finite-size charge corrections, 23 runs: 2 to 3 s each on 4 vCPUs (AMD EPYC), summing to 59 s.", "Our DFT code, r²SCAN single point, 6 runs (60 atoms, 1 k-point): from 30 s to 70 s (spin-polarised, charged cell) on 4 vCPUs (Intel Xeon), summing to 5.5 min.", "Its runs, timed or not, include those on the perfect crystal, and any on an element, but not those behind its hull of competing phases."]}}